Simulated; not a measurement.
{"material": "amorphous SiO₂/largely crystalline HfO₂ with an oxide layer of V", "family": "dipole layers between amorphous silica and largely crystalline hafnia", "design": {"dopant": "V", "codopant": null, "share": 50}, "added_cations_1e14_per_cm2": {"V": 7.26}, "method": "Learned potentials made this structure. NEP89 quenched the two films, and PET-MAD relaxed them, and then, with every mass set to 25 u, melted the middle of the stack at 5000 K, held it at 3200 K for 4.5 ps, cooled it to 1400 K in 9 ps and then to 100 K, and relaxed it. r²SCAN at 500 eV (PAW, Γ point, dipole correction) then relaxed it for up to 12 steps, towards 0.12 eV/Å. Atoms tagged 0 stayed where the potentials put them, and those tagged 2 moved as one body. The undoped stacks' and crystalline oxides' values were calculated beforehand in the DFT code, with the same PAW files. A threshold shift is the vacuum step of a blank, which is the same stack with a layer of HfO₂, less this stack's.", "check_against_measurements": "This method missed its check: for six elements, differences between mean shifts were 0.32 V off, where 0.25 was allowed and predicting no change gives 0.44. That supports a large change's direction, and not its size. The other quantities are unchecked. No measured shift was compared for V.", "limits": "There is no silicon channel, gate metal or fixed charge, and the layer was put at the interface by hand. The potentials have no explicit long-range electrostatics. PET-MAD's energies favour large dipoles more than r²SCAN's do, so it probably exaggerates differences between layers. The slab's free faces can set its gap. The melt's height is fixed by an assumed volume for each oxide, which the added thickness mostly repeats.", "note": "This is one small glass. Its step scatters from glass to glass by 0.6 to 1.2 V, depending on the layer, so only the mean of many is a prediction. A state's shares are as the DFT code divides it among the atoms, and another division would give other shares.", "zero_of_the_shifts": "The blank only adds HfO₂ to HfO₂, which should shift nothing, yet its vacuum step lies 0.26 ± 0.05 V from that of the stack with no layer, for an unknown cause. So the zero of these shifts is unsure by about that much, and those from the blank were mostly more negative than the measured ones.", "threshold_shift_of_all_cells_V": {"mean": -0.254, "standard_error": 0.067, "cells": 125, "mean_from_the_stack_with_no_layer": 0.003}, "r2SCAN": {"vacuum_step_hafnia_less_silica_eV": -2.212, "slab_gap_eV": 1.369, "highest_filled_state_shares": {"O": 0.95, "Si": 0.03, "Hf": 0.01, "V": 0.01}, "lowest_empty_state_shares": {"O": 0.24, "Si": 0.0, "Hf": 0.03, "V": 0.74}, "threshold_shift_V": 0.86, "largest_force_left_eV_per_angstrom": 0.099, "dopants": {"V": {"effective_coordination_number": 4.15, "oxygen_bond_angstrom": 1.75, "share_of_its_oxygens_on_Si": 0.1, "share_of_its_oxygens_on_Hf": 0.74}}, "Si_O_Si_bridges": 45, "oxygens_on_one_Si": 6, "O_O_bonds": 0}, "structure_from_the_learned_potentials": {"cell_angstrom": [10.5, 10.5, 30.0], "elements": "O O O O Si O O Si O Si O Si O O O O O Si Si O O Si Si Si O Si O O O Si O O O Si Si O O O Si O Si O O Si O Si O O Si O O O O O Si O O O O O O Si O Si Si O O O Si O O Si O O Hf O O O O O Hf O Hf Hf O O O Hf Hf O Hf Hf O O Hf Hf O O O O O O O O O Hf O O Hf Hf O O O O O O O Hf O O O Hf Hf Hf O Hf Hf O O O Hf O O O Hf O O O Hf O Hf O Hf O O O O O O O O O V V V O V O O O O O O O O V V O V V O O", "tags": "1110101011001110101010100111111101010000011100000000000110011100111100011122121222121121222221111111221212212122121121211121112222122112211121221111111111111111111111111111", "positions_angstrom": [[1.753, 6.778, 9.508], [7.804, 8.314, 9.741], [9.636, 2.614, 12.291], [5.884, 2.443, 5.577], [1.524, 1.222, 11.712], [0.564, 1.267, 5.492], [3.82, 7.334, 17.075], [8.22, 1.629, 8.377], [7.861, 4.098, 11.218], [3.007, 5.985, 10.17], [4.979, 0.571, 7.342], [3.121, 4.092, 7.76], [6.74, 9.304, 11.968], [0.53, 9.009, 10.004], [2.438, 5.532, 11.587], [8.508, 2.124, 5.337], [9.228, 8.874, 11.91], [9.2, 8.319, 5.954], [1.631, 8.322, 9.057], [8.0, 7.351, 5.348], [5.452, 0.731, 10.003], [5.835, 0.018, 8.595], [7.833, 8.277, 11.368], [1.862, 1.843, 8.854], [3.276, 1.653, 5.708], [4.341, 8.034, 9.025], [8.486, 1.954, 9.911], [3.369, 4.794, 9.18], [10.154, 5.46, 11.612], [1.051, 6.029, 12.298], [1.02, 7.666, 12.293], [8.749, 5.965, 9.434], [7.012, 6.582, 7.625], [8.625, 5.521, 11.011], [3.934, 6.487, 6.246], [3.082, 9.029, 9.297], [9.583, 1.3, 7.574], [5.411, 6.386, 5.552], [4.66, 1.943, 6.526], [0.157, 7.94, 5.305], [6.974, 6.236, 6.024], [0.76, 10.393, 12.242], [3.323, 2.036, 9.497], [8.313, 2.522, 11.424], [1.915, 0.639, 7.762], [9.534, 1.0, 5.97], [1.792, 3.168, 7.892], [2.84, 7.321, 5.387], [8.152, 7.243, 8.585], [7.395, 0.229, 8.189], [2.162, 9.77, 5.501], [4.149, 7.168, 7.688], [7.429, 4.682, 5.705], [3.195, 5.057, 6.472], [1.643, 8.293, 5.884], [5.353, 0.507, 13.452], [4.325, 6.964, 10.25], [9.048, 9.944, 5.703], [7.467, 2.858, 7.619], [6.076, 7.824, 14.708], [4.674, 2.573, 11.795], [6.862, 0.099, 12.967], [4.41, 3.12, 7.616], [1.981, 0.748, 6.117], [4.209, 1.505, 10.692], [0.966, 1.561, 10.174], [5.612, 8.946, 8.769], [3.115, 0.671, 11.622], [7.337, 3.072, 6.011], [9.196, 7.953, 7.557], [1.437, 8.235, 7.481], [0.298, 8.973, 11.63], [9.865, 3.838, 17.087], [0.483, 8.639, 20.943], [2.183, 0.461, 24.267], [0.431, 6.86, 24.692], [5.968, 2.59, 19.071], [2.187, 9.708, 22.683], [10.323, 9.448, 18.428], [5.684, 9.715, 22.68], [9.182, 0.462, 24.265], [5.684, 7.188, 22.88], [2.31, 9.688, 20.58], [5.683, 0.465, 24.264], [3.931, 3.11, 21.061], [1.598, 2.509, 12.679], [5.683, 1.938, 22.874], [7.175, 7.12, 18.456], [7.435, 8.302, 23.163], [7.434, 4.42, 24.636], [5.683, 5.714, 24.268], [0.435, 3.047, 23.165], [3.935, 4.419, 24.64], [0.488, 3.324, 21.124], [9.146, 9.437, 20.395], [3.923, 9.266, 17.64], [5.216, 9.822, 16.301], [3.39, 4.718, 16.465], [9.349, 5.145, 14.858], [2.272, 8.572, 18.963], [0.434, 4.417, 24.637], [9.184, 7.183, 22.871], [7.53, 10.135, 14.379], [7.437, 6.862, 24.69], [7.385, 0.464, 19.942], [7.434, 3.052, 23.163], [2.184, 7.18, 22.877], [9.262, 3.15, 19.376], [3.932, 8.3, 23.167], [9.056, 4.73, 20.632], [7.434, 9.67, 24.638], [0.432, 9.667, 24.634], [1.759, 3.24, 19.088], [2.184, 1.93, 22.876], [9.978, 0.346, 15.959], [3.985, 8.723, 21.129], [3.932, 6.86, 24.695], [5.687, 9.631, 20.497], [9.185, 1.934, 22.876], [7.475, 3.191, 20.983], [4.191, 0.124, 19.39], [3.558, 2.162, 19.19], [3.933, 3.051, 23.165], [0.587, 7.33, 18.888], [7.515, 8.392, 16.897], [5.434, 4.7, 20.37], [2.183, 5.711, 24.269], [5.683, 4.466, 22.682], [3.933, 1.61, 24.691], [3.935, 9.669, 24.64], [2.917, 2.788, 15.73], [7.432, 1.612, 24.689], [9.181, 9.711, 22.68], [9.006, 7.645, 19.326], [0.118, 3.508, 13.753], [9.184, 4.46, 22.679], [0.434, 1.609, 24.695], [0.314, 5.767, 20.262], [2.318, 4.764, 20.448], [0.432, 1.537, 17.918], [9.183, 5.713, 24.263], [4.491, 3.098, 14.419], [0.434, 8.297, 23.162], [2.186, 4.459, 22.684], [7.924, 5.713, 17.21], [5.477, 5.887, 18.499], [8.166, 1.847, 17.633], [7.763, 6.698, 11.759], [3.94, 4.207, 18.977], [2.975, 1.167, 14.418], [3.96, 5.794, 20.987], [0.059, 6.618, 17.104], [6.631, 9.044, 15.54], [4.188, 1.78, 13.405], [9.509, 2.184, 16.444], [10.022, 0.824, 20.362], [0.531, 10.464, 17.221], [2.28, 6.018, 18.739], [1.967, 1.097, 20.101], [7.386, 8.618, 21.044], [7.371, 5.681, 20.18], [7.403, 1.423, 12.21], [0.924, 2.738, 15.446], [8.888, 2.56, 14.998], [5.653, 8.54, 18.85], [9.436, 5.407, 16.482], [3.767, 5.748, 17.738], [1.131, 5.221, 13.677], [0.37, 2.189, 19.772], [7.544, 2.113, 19.341], [3.553, 1.82, 17.259], [2.101, 9.971, 16.79]]}, "structure_after_r2SCAN": {"cell_angstrom": [10.5, 10.5, 30.0], "elements": "O O O O Si O O Si O Si O Si O O O O O Si Si O O Si Si Si O Si O O O Si O O O Si Si O O O Si O Si O O Si O Si O O Si O O O O O Si O O O O O O Si O Si Si O O O Si O O Si O O Hf O O O O O Hf O Hf Hf O O O Hf Hf O Hf Hf O O Hf Hf O O O O O O O O O Hf O O Hf Hf O O O O O O O Hf O O O Hf Hf Hf O Hf Hf O O O Hf O O O Hf O O O Hf O Hf O Hf O O O O O O O O O V V V O V O O O O O O O O V V O V V O O", "tags": "1110101011001110101010100111111101010000011100000000000110011100111100011122121222121121222221111111221212212122121121211121112222122112211121221111111111111111111111111111", "positions_angstrom": [[1.772, 6.784, 9.516], [7.803, 8.301, 9.755], [9.643, 2.606, 12.309], [5.884, 2.443, 5.577], [1.564, 1.176, 11.7], [0.564, 1.267, 5.492], [4.015, 7.199, 17.098], [8.22, 1.629, 8.377], [7.882, 4.086, 11.229], [3.029, 5.985, 10.163], [4.979, 0.571, 7.342], [3.121, 4.092, 7.76], [6.776, 9.266, 12.01], [0.55, 9.007, 10.01], [2.458, 5.508, 11.574], [8.508, 2.124, 5.337], [9.257, 8.865, 11.911], [9.2, 8.319, 5.954], [1.646, 8.326, 9.051], [8.0, 7.351, 5.348], [5.466, 0.723, 10.008], [5.835, 0.018, 8.595], [7.866, 8.255, 11.376], [1.862, 1.843, 8.854], [3.276, 1.653, 5.708], [4.352, 8.034, 9.018], [8.494, 1.95, 9.915], [3.381, 4.792, 9.176], [10.182, 5.433, 11.596], [1.076, 6.004, 12.284], [1.036, 7.64, 12.297], [8.761, 5.964, 9.435], [7.012, 6.582, 7.625], [8.649, 5.506, 11.004], [3.934, 6.487, 6.246], [3.096, 9.032, 9.291], [9.583, 1.3, 7.574], [5.411, 6.386, 5.552], [4.66, 1.943, 6.526], [0.157, 7.94, 5.305], [6.974, 6.236, 6.024], [0.798, 10.364, 12.261], [3.322, 2.047, 9.513], [8.328, 2.509, 11.429], [1.915, 0.639, 7.762], [9.534, 1.0, 5.97], [1.792, 3.168, 7.892], [2.84, 7.321, 5.387], [8.152, 7.243, 8.585], [7.395, 0.229, 8.189], [2.162, 9.77, 5.501], [4.149, 7.168, 7.688], [7.429, 4.682, 5.705], [3.195, 5.057, 6.472], [1.643, 8.293, 5.884], [5.415, 0.444, 13.486], [4.34, 6.968, 10.247], [9.048, 9.944, 5.703], [7.467, 2.858, 7.619], [6.335, 7.727, 14.802], [4.699, 2.52, 11.814], [6.932, 0.061, 12.996], [4.41, 3.12, 7.616], [1.981, 0.748, 6.117], [4.213, 1.477, 10.682], [0.98, 1.536, 10.18], [5.621, 8.946, 8.767], [3.143, 0.62, 11.599], [7.337, 3.072, 6.011], [9.196, 7.953, 7.557], [1.437, 8.235, 7.481], [0.327, 8.952, 11.632], [9.918, 3.699, 17.102], [0.648, 8.472, 20.953], [2.34, 0.294, 24.273], [0.588, 6.693, 24.697], [6.132, 2.467, 19.054], [2.344, 9.541, 22.688], [10.496, 9.294, 18.423], [5.841, 9.548, 22.685], [9.34, 0.296, 24.271], [5.841, 7.021, 22.886], [2.456, 9.527, 20.584], [5.84, 0.298, 24.269], [4.099, 2.945, 21.063], [1.643, 2.47, 12.66], [5.84, 1.771, 22.879], [7.33, 7.007, 18.488], [7.592, 8.135, 23.169], [7.591, 4.253, 24.642], [5.84, 5.548, 24.274], [0.592, 2.881, 23.171], [4.092, 4.252, 24.645], [0.616, 3.152, 21.128], [9.311, 9.273, 20.402], [4.084, 9.121, 17.654], [5.385, 9.711, 16.342], [3.542, 4.599, 16.483], [9.435, 5.032, 14.872], [2.426, 8.428, 18.966], [0.591, 4.251, 24.642], [9.341, 7.016, 22.876], [7.626, 10.117, 14.405], [7.594, 6.695, 24.696], [7.549, 0.317, 19.951], [7.592, 2.885, 23.168], [2.341, 7.014, 22.883], [9.404, 2.943, 19.388], [4.09, 8.133, 23.173], [9.228, 4.532, 20.634], [7.591, 9.503, 24.644], [0.589, 9.5, 24.639], [1.928, 3.085, 19.111], [2.341, 1.764, 22.881], [10.118, 0.232, 15.949], [4.136, 8.584, 21.133], [4.089, 6.694, 24.701], [5.843, 9.487, 20.506], [9.342, 1.767, 22.881], [7.609, 3.039, 20.989], [4.371, -0.01, 19.394], [3.744, 2.014, 19.179], [4.09, 2.884, 23.17], [0.748, 7.16, 18.891], [7.714, 8.368, 16.996], [5.63, 4.522, 20.375], [2.34, 5.544, 24.274], [5.84, 4.299, 22.687], [4.09, 1.444, 24.697], [4.092, 9.502, 24.646], [3.006, 2.688, 15.75], [7.59, 1.445, 24.694], [9.338, 9.544, 22.686], [9.183, 7.499, 19.339], [0.204, 3.451, 13.73], [9.342, 4.294, 22.685], [0.591, 1.442, 24.7], [0.469, 5.596, 20.264], [2.506, 4.611, 20.463], [0.57, 1.38, 17.931], [9.34, 5.547, 24.268], [4.618, 3.018, 14.474], [0.592, 8.13, 23.168], [2.343, 4.293, 22.69], [8.027, 5.644, 17.183], [5.65, 5.732, 18.522], [8.302, 1.649, 17.643], [7.806, 6.679, 11.776], [4.107, 4.059, 18.986], [3.028, 1.146, 14.389], [4.145, 5.62, 21.0], [0.213, 6.444, 17.12], [6.836, 8.984, 15.61], [4.295, 1.748, 13.419], [9.646, 2.042, 16.409], [10.224, 0.635, 20.373], [0.682, 10.31, 17.212], [2.466, 5.874, 18.76], [2.154, 0.945, 20.092], [7.538, 8.462, 21.042], [7.561, 5.521, 20.182], [7.433, 1.394, 12.228], [1.0, 2.667, 15.451], [8.957, 2.424, 15.012], [5.792, 8.388, 18.878], [9.54, 5.281, 16.49], [3.948, 5.608, 17.762], [1.164, 5.184, 13.662], [0.556, 2.011, 19.763], [7.707, 1.946, 19.306], [3.634, 1.687, 17.249], [2.253, 9.833, 16.794]]}, "run_times": ["melt and quench of 2 cells with the learned potential PET-MAD, 64 runs (172 atoms): 2,081 to 5,936 s each on 4 vCPUs (AMD EPYC, Intel Xeon).", "r²SCAN relaxation, 128 runs (172 atoms): 104 to 733 s each on 16 vCPUs (AMD EPYC, Intel Xeon).", "HSE06 single point, 4 runs (172 atoms): 557 to 805 s each on 16 vCPUs (AMD EPYC)."]}